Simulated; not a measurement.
{"formula": "Li5CrI8", "space_group": "Cmmm", "property": "band gap and magnetic moments under pressure", "method": {"name": "r²SCAN+U+rVV10 (U = 1 eV on Cr), from cells of slightly less and more volume with the shape and atoms relaxed, at 0 K", "program": "dft", "known_error": "In our tests of r²SCAN on nine mostly stiff crystals without moments, the gap's dE/d ln V was on average 1.0 eV from the measured one and its dE/dP 7 meV per GPa, though a soft crystal's error per GPa can be many times that, and those tests say nothing of a magnet's slopes."}, "notes": ["The slopes leave out spin–orbit coupling, which can change them.", "The remaining notes are on the crystal's structure and ground state.", "In our tests on five chlorides and bromides, the gap in r²SCAN with a U was up to 1.5 eV too narrow.", "With spin–orbit coupling a gap in r²SCAN+U+rVV10 is usually too narrow, so it needn't be nearer the real one than the gap without.", "r²SCAN+U+rVV10 can choose the wrong magnetic order, or give one to a crystal that really has none."], "caution": "Some of these results are doubtful; see the notes after them.", "values": {"gap_slope_with_pressure_meV_per_GPa": -50.6, "gap_slope_with_log_volume_eV": 0.97, "least_direct_gap_slope_with_log_volume_eV": 0.58, "log_moment_slope_with_log_volume": 0.12, "hydrostatic_bulk_modulus_GPa": 19.2}, "structure": {"cell": {"a": 8.375, "b": 11.668, "c": 8.351}, "sites": [["Li", "2a", 0, 0, 0], ["Li", "8m", 0.25, 0.25, 0.2358], ["Cr", "2d", 0, 0, 0.5], ["I", "4i", 0, 0.258, 0], ["I", "4j", 0, 0.237, 0.5], ["I", "8o", 0.2353, 0, 0.267]], "relaxed_in": "r²SCAN+U+rVV10 (U = 1 eV on Cr)", "starting_structure": "a calculated one, made by putting other elements into a structure from the Materials Project or the Crystallography Open Database and relaxing it with the learned potential PET-OMat"}, "ground_state": {"method": "r²SCAN+U+rVV10", "program": "dft", "energy_above_hull_meV_per_atom": 5, "band_gap_eV": 1.42, "band_gap_with_spin_orbit_eV": 1.1, "magnetic_order": "ferromagnetic", "kind_of_order_is_decided_in_this_method": false}, "notes_on_the_results": {"notes": ["With 2% less and more volume (steps of 0.02 in ln V), and the shape and atoms relaxed, in the same magnetic order, the pressure changes by +0.40 and −0.37 GPa, which is a bulk modulus of 19.2 GPa. Each 1% of volume changes a by 0.40%, b by 0.31% and c by 0.29%.", "The r²SCAN+U+rVV10 gap changes by −20 meV when squeezed and by +19 meV when stretched, so dE/d ln V is 0.97 eV and dE/dP is −50.6 meV per GPa.", "The least direct gap changes by −12 meV when squeezed and by +11 meV when stretched, so its dE/d ln V is 0.58 eV and its dE/dP is −30.0 meV per GPa.", "The integral of the spin density's size, which is 0.30 μB per atom, changes by −0.25% when squeezed and by +0.25% when stretched, so d ln m/d ln V is 0.12. The net moment doesn't change.", "A slope of under 1 eV in the volume is within the method's error, so even its sign is unsure.", "The remaining notes are on the crystal's structure and ground state.", "The magnetic order is undecided, since the lowest states are too close to rank with confidence.", "The gap depends on the order: in r²SCAN+U+rVV10 and on the same k-points, another state, with opposed spins and no net moment, has a gap that is 0.11 eV wider."]}, "run_times": {"this_property": ["r²SCAN+U+rVV10 relaxation in a fixed cell, 6 runs (14 atoms, 128 k-points, spin-polarised): from 18 s (1 step) to 85 s (3 steps) on 16 vCPUs (Intel Xeon), summing to 4.8 min.", "r²SCAN+U+rVV10 single point with band energies, 3 runs (14 atoms, 128 k-points, bands at 27 k-points, spin-polarised): 19 to 42 s each on 16 vCPUs (Intel Xeon), summing to 89 s.", "Together these used 1.7 vCPU-hours."]}}